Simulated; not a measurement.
{"formula": "Sc4PS4", "space_group": "I4/m", "property": "electric field gradients and quadrupole couplings", "method": {"name": "r²SCAN", "program": "dft", "known_error": "In our tests on 74 crystals, 83 quadrupole couplings of various elements lay typically 10% from the measured ones, and within 25% four times in five, though small ones can be far off."}, "notes": ["The gradients are for atoms at rest. Vzz is the tensor's principal value of largest size. A coupling is the size of eQVzz/h, for the isotope's tabulated quadrupole moment Q (Stone, IAEA, INDC(NDS)-0833, 2021)."], "caution": "Some of these results are doubtful; see the notes after them.", "structure": {"cell": {"a": 8.275, "c": 5.222}, "sites": [["Sc", "8h", 0.0999, 0.2895, 0], ["P", "2a", 0, 0, 0], ["S", "8h", 0.1923, 0.6008, 0]], "relaxed_in": "r²SCAN", "starting_structure": "a calculated one from the Alexandria database"}, "values": {"sites": {"Sc": {"Vzz_1e21_V_per_m2": 1.48, "asymmetry": 0.47, "Vzz_axis": "along c (towards a neighbouring S)", "isotope": "45Sc", "quadrupole_coupling_size_MHz": 7.88, "highest_NQR_line_MHz": 1.65}, "P": {"Vzz_1e21_V_per_m2": 3.31, "asymmetry": 0.0}, "S": {"Vzz_1e21_V_per_m2": -2.26, "asymmetry": 0.02, "isotope": "33S", "quadrupole_coupling_size_MHz": 3.8, "highest_NQR_line_MHz": 1.9}}}, "ground_state": {"method": "r²SCAN", "program": "dft", "energy_above_hull_meV_per_atom": 83, "magnetic_order": "none"}, "notes_on_the_results": {"notes": ["At P and S, a coarser mesh of k-points may change the gradient by up to a quarter, or by 0.04 × 10²¹ V/m² where it is small."]}, "run_times": {"this_property": ["r²SCAN single point with electric field gradients, 2 runs (9 atoms): 9 s (1,215 k-points) and 13 s (2,592 k-points) on 16 vCPUs (AMD EPYC)."]}}